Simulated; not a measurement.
{"series": "The close-packed steps (A and B in turn) between (0001) terraces, on the (01-14) faces of hcp crystals", "what_changes": "the crystal", "about": "These values are gathered from the members' own records, and the series may have further members that aren't given here. A pair of members is compared in the methods that have both. The methods disagree on it if two put it in opposite orders, each by more than any stated margin, and it's otherwise too close to tell if one is within that margin. Signs are counted likewise. A percentage is null where the mean size is within the margin. Agreement between methods doesn't show that they're right.", "quantities": [{"quantity": "the step's energy, in meV/Å", "methods_and_checks": [{"for": ["Co"], "about": "Single points in VASP on PBEsol's structures, each stretched to the method's own bulk lattice, at 0 K and with no reconstruction. The slabs are about 18 Å thick, with 0.3 eV of smearing. The method missed our check against 13 measured step energies: r²SCAN+rVV10 was within 20% on Cu, Ag, Pt and Pb, but far off on TiN(111) and Nb(110). Its dipoles were 28% and 76% under two measured ones. For cobalt, r²SCAN+rVV10 may be unreliable. Unlike PBEsol, RPBE and the LDA, it puts the fcc crystal below the hcp one in our runs, and its energies of steps on fcc Co(100) are 53 to 71% above PBEsol's."}, {"for": ["Ru", "Ti"], "about": "Single points in VASP on PBEsol's structures, each stretched to the method's own bulk lattice, at 0 K and with no reconstruction. The slabs are about 18 Å thick, with 0.3 eV of smearing. The method missed our check against 13 measured step energies: r²SCAN+rVV10 was within 20% on Cu, Ag, Pt and Pb, but far off on TiN(111) and Nb(110). Its dipoles were 28% and 76% under two measured ones."}], "members": [{"member": "Co", "r²SCAN+rVV10": 185.4, "PBEsol": 193.8, "RPBE": 153.0, "LDA": 208.0}, {"member": "Ru", "r²SCAN+rVV10": 236.9, "PBEsol": 237.6, "RPBE": 193.7, "LDA": 248.3}, {"member": "Ti", "r²SCAN+rVV10": 90.0, "PBEsol": 94.1, "RPBE": 78.4, "LDA": 100.0}], "agreement": {"margin": 3.0, "all methods": {"on_each_member's_sign": {"agree": 3, "disagree": 0}, "on_each_pair's_order": {"agree": 3, "disagree": 0}}, "PBEsol against r²SCAN+rVV10": {"on_each_member's_sign": {"agree": 3, "disagree": 0}, "on_each_pair's_order": {"agree": 3, "disagree": 0}, "mean_difference": 4.4, "mean_absolute_difference_as_percent_of_the_mean_size": 2.6, "mean_absolute_difference_in_changes_between_members_as_percent_of_their_mean_size": 5.2}, "RPBE against r²SCAN+rVV10": {"on_each_member's_sign": {"agree": 3, "disagree": 0}, "on_each_pair's_order": {"agree": 3, "disagree": 0}, "mean_difference": -29.1, "mean_absolute_difference_as_percent_of_the_mean_size": 17.0, "mean_absolute_difference_in_changes_between_members_as_percent_of_their_mean_size": 21.5}, "LDA against r²SCAN+rVV10": {"on_each_member's_sign": {"agree": 3, "disagree": 0}, "on_each_pair's_order": {"agree": 3, "disagree": 0}, "mean_difference": 14.7, "mean_absolute_difference_as_percent_of_the_mean_size": 8.6, "mean_absolute_difference_in_changes_between_members_as_percent_of_their_mean_size": 8.6}}}, {"quantity": "the step's dipole, in debye for each period", "methods_and_checks": [{"for": ["Co"], "about": "Single points in VASP on PBEsol's structures, each stretched to the method's own bulk lattice, at 0 K and with no reconstruction. The slabs are about 18 Å thick, with 0.3 eV of smearing. The method missed our check against 13 measured step energies: r²SCAN+rVV10 was within 20% on Cu, Ag, Pt and Pb, but far off on TiN(111) and Nb(110). Its dipoles were 28% and 76% under two measured ones. For cobalt, r²SCAN+rVV10 may be unreliable. Unlike PBEsol, RPBE and the LDA, it puts the fcc crystal below the hcp one in our runs, and its energies of steps on fcc Co(100) are 53 to 71% above PBEsol's."}, {"for": ["Ru", "Ti"], "about": "Single points in VASP on PBEsol's structures, each stretched to the method's own bulk lattice, at 0 K and with no reconstruction. The slabs are about 18 Å thick, with 0.3 eV of smearing. The method missed our check against 13 measured step energies: r²SCAN+rVV10 was within 20% on Cu, Ag, Pt and Pb, but far off on TiN(111) and Nb(110). Its dipoles were 28% and 76% under two measured ones."}], "members": [{"member": "Co", "r²SCAN+rVV10": 0.171, "PBEsol": 0.162, "RPBE": 0.153, "LDA": 0.155}, {"member": "Ru", "r²SCAN+rVV10": 0.191, "PBEsol": 0.187, "RPBE": 0.176, "LDA": 0.182}, {"member": "Ti", "PBEsol": 0.338, "RPBE": 0.342, "LDA": 0.315}]}]}